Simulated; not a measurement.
{"formula": "ZnMnBr4", "space_group": "R-3m", "property": "refractive index and optical absorption", "method": {"name": "r²SCAN+U+rVV10 by independent particles, moved to HSE06's gap, without excitons, local fields, phonons or spin–orbit coupling", "program": "dft", "known_error": "We have no test on magnets, and in our tests on 54 other crystals with direct gaps over 1.2 eV, it missed the refractive index measured below the gap by 3% on average."}, "notes": ["In a magnet one shift for all transitions is crude, and those within an ion's own shell, which colour many such crystals, are missing. Its magnetic order, with its orbitals, has less symmetry than the given structure, and so adds to any difference between polarisations. Domains, or warmth, would average that part out. Local fields would lower the index and the absorption most for light polarised perpendicular to its layers. In our tests on four layered semiconductors, that index less the one within the layers was 0.2 to 0.6 too high, so a large birefringence may be half the real one, and a small one many times too small or of the wrong sign.", "The onsets share the error of HSE06's gap. We have no test on such salts of divalent manganese, and in our tests on ten ionic halides without moments, to which it gave 4 to 6 eV, HSE06 was 1.1 to 2.6 eV narrower than the measured band gap.", "The remaining notes are on the crystal's structure and ground state.", "In our tests on five chlorides and bromides, the gap in r²SCAN with a U was up to 1.5 eV too narrow.", "r²SCAN+U+rVV10 can choose the wrong magnetic order, or give one to a crystal that really has none."], "caution": "Some of these results are doubtful; see the notes after them.", "values": {"refractive_index_at_long_wavelengths": 1.99, "electronic_permittivity": 3.97, "refractive_index_at_589_nm": 2.04, "refractive_index_at_589_nm_by_polarisation": {"across c": 2.06, "along c": 2.01}, "birefringence_at_long_wavelengths": 0.047, "birefringence_at_589_nm": 0.052, "abbe_number": 29, "onset_of_direct_absorption_at_1_per_μm_eV": 4.59, "onset_above_band_gap_eV": 0.34, "onset_of_direct_absorption_at_10_per_μm_eV": 5.16, "direct_absorption_at_589_nm_per_μm": 0, "efficiency_of_an_ideal_solar_cell_0.5_μm_thick_by_direct_absorption_percent": 0.0}, "structure": {"cell": {"a": 3.787, "c": 37.467}, "sites": [["Zn", "3a", 0, 0, 0], ["Mn", "3b", 0, 0, 0.5], ["Br", "6c", 0, 0, 0.208], ["Br", "6c", 0, 0, 0.3721]], "relaxed_in": "r²SCAN+U+rVV10 (U = 1.7 eV on Mn)", "starting_structure": "a calculated one, made by putting other elements into a structure from the Materials Project or the Crystallography Open Database and relaxing it with the learned potential PET-OMat"}, "ground_state": {"method": "r²SCAN+U+rVV10", "program": "dft", "energy_above_hull_meV_per_atom": 25, "magnetic_order": "antiferromagnetic"}, "notes_on_the_results": {"notes": ["Every transition is moved up by 0.73 eV, which makes the least direct gap 4.25 eV, as in HSE06. That is also its band gap.", "The transition across r²SCAN+U+rVV10's least direct gap is forbidden or nearly so: its Kane energy 2|p|²/m is under 0.01 eV. The first transition at that point whose mean Kane energy is 1 eV or more lies 0.74 eV higher.", "Direct absorption that is under 1 per μm, but can still matter in a thick piece, begins at the least direct gap of 4.25 eV.", "Some polarisation reaches 1 per μm at 4.34 eV, and at 4.78 eV all of them do, a spread of 0.44 eV. By axis, it is first reached at 4.68 eV across c and 4.54 eV along c.", "Up to 11 eV, the mean ε₂, smoothed by 0.1 eV, has peaks of 6.1 at 6.6 eV, 7.8 at 8.1 eV and 5.6 at 10.0 eV.", "The order of its spins splits polarisations that the given structure makes alike, so the spread of the onsets is unsure, and the birefringence may owe something to that order.", "The remaining notes are on the crystal's structure and ground state.", "In its magnetic order, a distortion shifts atoms by up to 0.01 Å, which is averaged out in the structure that is given."]}, "run_times": {"this_property": ["HSE06 single point with band energies (24 atoms, 9 k-points, bands at 6 k-points, spin-polarised): 79 s on 16 vCPUs (Intel Xeon).", "r²SCAN+U+rVV10 single point with independent-particle optics (24 atoms, 128 k-points, 242 bands, k·p interpolation between the k-points, spin-polarised): 5.8 min on 16 vCPUs (Intel Xeon).", "r²SCAN+U+rVV10 single point with independent-particle optics (24 atoms, 128 k-points, 1 k-point for the optics, 76 empty bands, spin-polarised): 91 s on 16 vCPUs (Intel Xeon).", "Together these used 2.3 vCPU-hours."]}}